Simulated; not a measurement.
{"formula": "C12H9EuN2O8", "space_group": "Cc", "property": "Bader charges", "method": {"name": "r²SCAN+rVV10, with Bader's analysis of the density", "program": "our DFT code", "known_error": "In our tests on over 100 crystals, our DFT code's and VASP's mean charges of an element differed by 0.01 e in the median, and by about 0.3 e at most, in perchlorates, where our DFT code's match a calculation with all the electrons."}, "notes": ["Sites are numbered by element in the order of the structure's list, and are given only where an element's atoms differ by 0.05 e or more.", "A Bader charge is not an oxidation state: in a salt it's usually smaller, and in an alloy it also counts how the atoms share the space.", "Our own script averages the atoms' charges, and gives any maximum of the density on a bond between two like atoms of a non-metal or metalloid to those atoms.", "The remaining notes are on the crystal's structure and ground state.", "r²SCAN puts Eu's filled 4f levels too high, which narrows the gap of a compound of divalent Eu or closes it, and its volume can be 5% too small. It also binds trivalent Eu too weakly, by about 0.6 eV for each Eu atom beyond its usual error, in our test against measurement.", "Beside the open 4f shell of trivalent Ce, Eu or Yb, the gap in r²SCAN+rVV10 usually opens at the 4f levels, and was 4 to 8 times too narrow in our tests on five oxides.", "r²SCAN+rVV10 can choose the wrong magnetic order, or give one to a crystal that really has none."], "caution": "The crystal's structure or ground state is in some doubt; see the notes after the results.", "structure": {"cell": {"a": 17.753, "b": 10.293, "c": 7.255, "beta": 97.44}, "sites": [["N", "4a", 0, 0.0881, 0], ["N", "4a", 0.0279, 0.3178, 0.8656], ["H", "4a", 0.1154, 0.2161, 0.4103], ["H", "4a", 0.1102, 0.41, 0.2327], ["H", "4a", 0.2037, 0.0915, 0.8848], ["H", "4a", 0.2267, 0.4495, 0.8055], ["H", "4a", 0.2379, 0.1386, 0.3291], ["H", "4a", 0.2583, 0.2221, 0.1619], ["H", "4a", 0.2829, 0.1972, 0.7504], ["H", "4a", 0.3374, 0.0799, 0.7346], ["H", "4a", 0.4869, 0.2637, 0.0197], ["Eu", "4a", 0.3942, 0.2406, 0.4573], ["C", "4a", 0.0123, 0.1429, 0.4988], ["C", "4a", 0.0364, 0.4401, 0.8107], ["C", "4a", 0.0685, 0.1031, 0.9428], ["C", "4a", 0.0824, 0.1316, 0.439], ["C", "4a", 0.0879, 0.2384, 0.8972], ["C", "4a", 0.1068, 0.4913, 0.7827], ["C", "4a", 0.1128, 0.0086, 0.4129], ["C", "4a", 0.1628, 0.2858, 0.8826], ["C", "4a", 0.1702, 0.4143, 0.8209], ["C", "4a", 0.3993, 0.4658, 0.1097], ["C", "4a", 0.4662, 0.0192, 0.7775], ["C", "4a", 0.4733, 0.4701, 0.0321], ["O", "4a", 0.1796, 0.0022, 0.3514], ["O", "4a", 0.2237, 0.2149, 0.9262], ["O", "4a", 0.2675, 0.2137, 0.2976], ["O", "4a", 0.3097, 0.1497, 0.6618], ["O", "4a", 0.3609, 0.4307, 0.6064], ["O", "4a", 0.3807, 0.3604, 0.1782], ["O", "4a", 0.4049, 0.0313, 0.3199], ["O", "4a", 0.4701, 0.1303, 0.7089]], "relaxed_in": "r²SCAN+rVV10", "starting_structure": "a measured one from the Crystallography Open Database"}, "values": {"mean_charges_e": {"N": -1.33, "H": 0.4, "Eu": 2.2, "C": 0.58, "O": -1.26}, "charges_of_unlike_sites_e": {"H1": 0.08, "H2": 0.09, "H3": 0.65, "H4": 0.11, "H5": 0.64, "H6": 0.64, "H7": 0.64, "H8": 0.63, "H9": 0.11, "C1": 0.0, "C2": 0.54, "C3": 0.55, "C4": 0.0, "C5": 0.54, "C6": -0.02, "C7": 0.67, "C8": 0.72, "C9": -0.02, "C10": 1.74, "C11": 1.7, "C12": 0.54}, "mean_basin_volumes_Å3": {"N": 12.4, "H": 4.0, "Eu": 15.0, "C": 8.7, "O": 17.1}}, "ground_state": {"method": "r²SCAN+rVV10", "program": "our DFT code", "energy_above_hull_meV_per_atom": 171, "magnetic_order": "ferromagnetic", "kind_of_order_is_decided_in_this_method": false}, "notes_on_the_results": {"notes": ["The basins leave out 3% of the cell, where the density is under 0.001 electrons per bohr³.", "The remaining notes are on the crystal's structure and ground state.", "Its Eu has a moment of about 6 μB, which marks it as trivalent, or nearly so. The real trivalent ion has no moment in its ground state, since its orbital moment, which is left out here, cancels its spin. r²SCAN+rVV10 also puts its one empty majority-spin 4f level at or just above the Fermi level, which closes any real gap or makes it far too narrow.", "The magnetic order is undecided, since the lowest states are too close to rank with confidence."]}, "run_times": {"this_property": ["Our DFT code, r²SCAN+rVV10 single point with Bader charges (64 atoms, 240 k-points, spin-polarised): 14 min on 16 vCPUs (AMD EPYC)."]}}